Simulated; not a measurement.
{"formula": "Na3Pa3UN8", "space_group": "R-3m", "property": "orbital make-up of the electronic states", "method": {"name": "r²SCAN, with Löwdin's projections of the states", "program": "our DFT code", "known_error": "In our tests on 61 crystals, our DFT code and VASP agreed within 0.05 eV on a centre and 1 point on a share nine times in ten, but another choice of orbitals often changes a share by 10 to 60% of itself, and typically moves a centre by 0.1 eV, or by 0.3 for an early metal's d and 0.7 for a metal's p."}, "notes": ["Our DFT code projects the states on free atoms' orbitals, made orthogonal by Löwdin's method, and our own script averages over energy, so counts and shares are approximate.", "A shell's centre is the mean energy of the middle 80% of its filled states, over all its element's atoms, and its marks are the means around their 10% and 90% points. Its count includes its share of the bonds, so a formally empty shell has one too.", "What a shell has below the lowest energy that is counted, as in the 2s bands of N, O and F, is left out, so its count can be short.", "Energies are from the valence-band top, and states are counted down to −12 eV. A shell may have gaps between its marks, so its centre is a mean and needn't be a level. Weight in a distant band can pull a mark far out, and the centre too.", "In reality the 5f states of Pa and U are much changed by spin–orbit coupling and by correlation, which are left out, so their figures are only a rough guide.", "The shares of the highest filled and the lowest empty state are means over any states that are degenerate with them. Those within 0.3 eV can differ, since a flatter band nearby can outweigh that state.", "The rest of the states lies in shells that aren't named, such as most elements' outer s, or in no orbital, as between the atoms. Most metals' empty p shells aren't projected on, so their neighbours' counts and shares take in part of that weight.", "The d shells of Pa and U are wide enough to take in part of the neighbours' states, so their weight in the filled states can be too high.", "The remaining notes are on the crystal's structure and ground state.", "Few compounds of Pa have been made, so a missing competing phase is likelier than usual.", "One of its competing phases is an azide, and r²SCAN makes azides too stable beside N₂. So an azide can seem stable though the real one would release energy by giving off N₂.", "In our tests against measurement, r²SCAN bound U₂N₃ too strongly, by 0.12 to 0.15 eV per atom, though it had UN's formation energy right.", "The gap in r²SCAN is typically 20 to 30% too narrow, by our tests.", "With spin–orbit coupling a gap in r²SCAN is usually too narrow, so it needn't be nearer the real one than the gap without."], "values": {"filled_shells": {"Pa 6d": {"electrons_per_atom": 2.0, "centre_eV": -2.43, "lower_mark_eV": -6.5, "upper_mark_eV": -0.9}, "Pa 5f": {"electrons_per_atom": 1.6, "centre_eV": -1.14, "lower_mark_eV": -4.0, "upper_mark_eV": -0.3}, "U 6d": {"electrons_per_atom": 2.0, "centre_eV": -2.6, "lower_mark_eV": -5.5, "upper_mark_eV": -1.1}, "U 5f": {"electrons_per_atom": 2.6, "centre_eV": -1.11, "lower_mark_eV": -3.3, "upper_mark_eV": -0.4}, "N 2p": {"electrons_per_atom": 3.8, "centre_eV": -1.64, "lower_mark_eV": -3.2, "upper_mark_eV": -0.4}}, "shares_within_0.3_eV_of_the_valence_band_top_percent": {"N 2p": 65, "Pa 5f": 16, "U 5f": 6, "Pa 6d": 3, "U 6d": 1, "the rest": 9}, "shares_within_0.3_eV_of_the_conduction_band_bottom_percent": {"U 5f": 85, "Pa 5f": 9, "N 2p": 3, "Pa 6d": 1, "the rest": 3}, "shares_of_the_highest_filled_state_percent": {"N 2p": 68, "U 5f": 11, "Pa 5f": 11, "the rest": 11}, "shares_of_the_lowest_empty_state_percent": {"U 5f": 72, "Pa 5f": 23, "N 2p": 1, "the rest": 3}}, "structure": {"cell": {"a": 7.101, "c": 16.847}, "sites": [["Na", "9d", 0.5, 0, 0.5], ["Pa", "9e", 0.5, 0, 0], ["U", "3a", 0, 0, 0], ["N", "6c", 0, 0, 0.2718], ["N", "18h", 0.1598, 0.8402, 0.0577]], "relaxed_in": "r²SCAN", "starting_structure": "a calculated one from the Alexandria database"}, "ground_state": {"method": "r²SCAN", "program": "our DFT code", "energy_above_hull_meV_per_atom": 60, "magnetic_order": "none"}, "run_times": {"this_property": ["Our DFT code, r²SCAN single point with density of states (15 atoms, 5×5×5 k-mesh, 10×10×10 k-mesh for the density of states): 29 s on 16 vCPUs (Intel Xeon)."]}}